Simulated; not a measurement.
{"formula": "(NH4)2CrF6", "space_group": "P-3m1", "property": "refractive index and optical absorption", "method": {"name": "r²SCAN+U+rVV10 by independent particles, moved to HSE06's gap, without excitons, local fields, phonons or spin–orbit coupling", "program": "dft", "known_error": "We have no test on magnets, and in our tests on 54 other crystals with direct gaps over 1.2 eV, it missed the refractive index measured below the gap by 3% on average."}, "notes": ["The onsets share the error of HSE06's gap. In our tests on 44 magnetic insulators of 3d metals, HSE06 missed the measured gap, mostly an edge of absorption, by 0.7 eV on average, and was usually too wide.", "The remaining notes are on the crystal's structure and ground state.", "In our tests on five chlorides and bromides, the gap in r²SCAN with a U was up to 1.5 eV too narrow. We have tested no fluoride, whose gap may be several eV too narrow.", "r²SCAN+U+rVV10 can choose the wrong magnetic order, or give one to a crystal that really has none."], "caution": "Some of these results are doubtful; see the notes after them.", "structure": {"cell": {"a": 5.787, "c": 4.605}, "sites": [["N", "2d", "1/3", "2/3", 0.2956], ["H", "2d", "1/3", "2/3", 0.0736], ["H", "6i", 0.2373, 0.7627, 0.3702], ["Cr", "1a", 0, 0, 0], ["F", "6i", 0.15, 0.85, 0.7737]], "relaxed_in": "r²SCAN+U+rVV10 (U = 1 eV on Cr)", "starting_structure": "a calculated one from the Open Quantum Materials Database"}, "values": {"refractive_index_at_long_wavelengths": 1.56, "electronic_permittivity": 2.45, "refractive_index_at_589_nm": 1.58, "refractive_index_at_589_nm_by_polarisation": {"across c": 1.59, "along c": 1.58}, "birefringence_at_long_wavelengths": 0.004, "birefringence_at_589_nm": 0.004, "abbe_number": 39, "onset_of_direct_absorption_at_1_per_μm_eV": 4.94, "onset_above_band_gap_eV": 1.78, "onset_of_direct_absorption_at_10_per_μm_eV": 5.04, "direct_absorption_at_589_nm_per_μm": 0, "efficiency_of_an_ideal_solar_cell_0.5_μm_thick_by_direct_absorption_percent": 1.0}, "ground_state": {"method": "r²SCAN+U+rVV10", "program": "dft", "energy_above_hull_meV_per_atom": 60, "magnetic_order": "ferromagnetic", "kind_of_order_is_decided_in_this_method": false}, "notes_on_the_results": {"notes": ["Every transition is moved up by 2.07 eV, which makes the least direct gap 3.20 eV, as in HSE06. The band gap in HSE06 is 3.17 eV, and without phonons nothing is absorbed between the two.", "The transition across r²SCAN+U+rVV10's least direct gap, at M, is forbidden or nearly so: its Kane energy 2|p|²/m is under 0.01 eV. No transition at that point up to 3.0 eV higher has a mean Kane energy of 1 eV.", "Direct absorption that is under 1 per μm, but can still matter in a thick piece, begins at the least direct gap of 3.20 eV.", "Some polarisation reaches 1 per μm at 3.30 eV, but from 3.59 to 4.92 eV none does, and only at 4.96 eV do they all. By axis, it is first reached at 3.30 eV across c and 4.93 eV along c. In between, the strongest absorption falls back to 0.00 per μm, at 3.78 eV.", "Up to 10 eV, the mean ε₂, smoothed by 0.1 eV, has 5 peaks, of which the lowest in energy and the most prominent are 0.74 at 5.1 eV, 1.5 at 5.6 eV, 3.4 at 8.5 eV and 4.6 at 9.7 eV.", "Sunlight (AM1.5G) offers 1.2 mA/cm² above the band gap of 3.17 eV, of which a film 500 nm thick on a mirror, with no reflection at its front, absorbs 0.4. With only the radiative loss of a perfect absorber with that gap, a film's efficiency would be 1.0%. That is as uncertain as the absorption near the edge.", "The shift exceeds the gap that it corrects, so the strength of the absorption near the edge is uncertain. Where that absorption is strong, the index is uncertain too, even at long wavelengths. In a magnet one shift for all transitions is crude, and those within an ion's own shell, which colour many such crystals, are missing.", "A weaker band lies below the main absorption, and the onset at 1 per μm may be either's.", "The remaining notes are on the crystal's structure and ground state.", "The magnetic order is undecided, since the lowest states are too close to rank with confidence.", "The gap depends on the order: in r²SCAN+U+rVV10 and on the same k-points, another state, with opposed spins and no net moment, has a gap that is 0.12 eV wider."]}, "run_times": {"this_property": ["HSE06 single point with band energies (17 atoms, 60 k-points, bands at 3 k-points, spin-polarised): 24 s on 16 vCPUs (Intel Xeon).", "r²SCAN+U+rVV10 single point with independent-particle optics (17 atoms, 384 k-points, 80 bands, k·p interpolation between the k-points, spin-polarised): 41 s on 16 vCPUs (Intel Xeon).", "r²SCAN+U+rVV10 single point with independent-particle optics (17 atoms, 384 k-points, 1 k-point for the optics, 26 empty bands, spin-polarised): 20 s on 16 vCPUs (Intel Xeon).", "Together these used 23 vCPU-minutes."]}}